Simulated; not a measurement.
{"series": "A free film of a compound in the phase α (corundum, R-3c) with (0001) faces, 8 layers of cations thick, at its crystal's own lattice, bare", "what_changes": "the compound", "about": "These values are gathered from the members' own records, and the series may have further members that aren't given here. A pair of members is compared in the methods that have both. The methods disagree on it if two put it in opposite orders, each by more than any stated margin, and it's otherwise too close to tell if one is within that margin. Signs are counted likewise. A percentage is null where the mean size is within the margin. Agreement between methods doesn't show that they're right.", "quantities": [{"quantity": "the mean surface energy of its two faces, in J/m²", "methods_and_checks": ["Single points, in VASP unless another code is named, on r²SCAN+rVV10 structures that the learned potential PET-MAD searched, at 0 K with static nuclei. One-shot HSE06 is HSE06's energy and levels on r²SCAN+rVV10's orbitals, without self-consistency. r²SCAN+rVV10's bare surface energies, as means over Wulff shapes, against 17 measured on oxides, nearly all by calorimetry on powders: 28% off on average (our mark is 25%), and 7 are too large in size; the changes between them are 79% off (mark 50%), and 37 of 49 go the right way. This missed our marks. The measurements disagree too: monoclinic ZrO2 has 3.45 J/m² by its heat of solution (Radha et al., 2009), and 1.93 by that of adsorbing water (Drazin and Castro, 2015). r²SCAN+rVV10's shifts of the outer atoms, against 18 from diffraction on TiO2, Al2O3, MgO and ZnO: 64% off on average (our mark is 40%), and 12 are too large in size; 16 of 18 have the right sign. This missed our marks. A search with twice the effort, from another seed, found a lower form, by over 0.02 J/m², in 0 of 40 bare films that keep their phase. The largest gain was 0.00 J/m², or 0% of their mean surface energy. The records give the forms so found, but a film with no such start may have missed as much."], "members": [{"member": "Al2O3", "r²SCAN+rVV10": 2.151, "r²SCAN": 1.918, "PBEsol": 1.853, "LDA": 2.026, "one-shot HSE06": 1.744}, {"member": "Ga2O3", "r²SCAN+rVV10": 1.503, "r²SCAN": 1.262, "PBEsol": 1.11, "LDA": 1.291, "one-shot HSE06": 1.067}], "agreement": {"margin": 0.02, "all methods": {"on_each_member's_sign": {"agree": 2, "disagree": 0}, "on_each_pair's_order": {"agree": 1, "disagree": 0}}, "r²SCAN against r²SCAN+rVV10": {"on_each_member's_sign": {"agree": 2, "disagree": 0}, "on_each_pair's_order": {"agree": 1, "disagree": 0}, "mean_difference": -0.237, "mean_absolute_difference_as_percent_of_the_mean_size": 13.0, "mean_absolute_difference_in_changes_between_members_as_percent_of_their_mean_size": 1.2}, "PBEsol against r²SCAN+rVV10": {"on_each_member's_sign": {"agree": 2, "disagree": 0}, "on_each_pair's_order": {"agree": 1, "disagree": 0}, "mean_difference": -0.345, "mean_absolute_difference_as_percent_of_the_mean_size": 18.9, "mean_absolute_difference_in_changes_between_members_as_percent_of_their_mean_size": 14.7}, "LDA against r²SCAN+rVV10": {"on_each_member's_sign": {"agree": 2, "disagree": 0}, "on_each_pair's_order": {"agree": 1, "disagree": 0}, "mean_difference": -0.168, "mean_absolute_difference_as_percent_of_the_mean_size": 9.2, "mean_absolute_difference_in_changes_between_members_as_percent_of_their_mean_size": 13.4}, "one-shot HSE06 against r²SCAN+rVV10": {"on_each_member's_sign": {"agree": 2, "disagree": 0}, "on_each_pair's_order": {"agree": 1, "disagree": 0}, "mean_difference": -0.421, "mean_absolute_difference_as_percent_of_the_mean_size": 23.1, "mean_absolute_difference_in_changes_between_members_as_percent_of_their_mean_size": 4.5}}}, {"quantity": "the film's energy over the compound's usual crystal, in meV per cation", "methods_and_checks": ["Single points, in VASP unless another code is named, on r²SCAN+rVV10 structures that the learned potential PET-MAD searched, at 0 K with static nuclei. One-shot HSE06 is HSE06's energy and levels on r²SCAN+rVV10's orbitals, without self-consistency. r²SCAN+rVV10's bare surface energies, as means over Wulff shapes, against 17 measured on oxides, nearly all by calorimetry on powders: 28% off on average (our mark is 25%), and 7 are too large in size; the changes between them are 79% off (mark 50%), and 37 of 49 go the right way. This missed our marks. The measurements disagree too: monoclinic ZrO2 has 3.45 J/m² by its heat of solution (Radha et al., 2009), and 1.93 by that of adsorbing water (Drazin and Castro, 2015). r²SCAN+rVV10's shifts of the outer atoms, against 18 from diffraction on TiO2, Al2O3, MgO and ZnO: 64% off on average (our mark is 40%), and 12 are too large in size; 16 of 18 have the right sign. This missed our marks. A search with twice the effort, from another seed, found a lower form, by over 0.02 J/m², in 0 of 40 bare films that keep their phase. The largest gain was 0.00 J/m², or 0% of their mean surface energy. The records give the forms so found, but a film with no such start may have missed as much."], "members": [{"member": "Al2O3", "r²SCAN+rVV10": 327.8, "r²SCAN": 292.4, "PBEsol": 282.4, "LDA": 308.8, "one-shot HSE06": 265.9}, {"member": "Ga2O3", "r²SCAN+rVV10": 251.6, "r²SCAN": 241.0, "PBEsol": 211.5, "LDA": 211.1, "one-shot HSE06": 251.9}], "agreement": {"margin": 3.0, "all methods": {"on_each_member's_sign": {"agree": 2, "disagree": 0}, "on_each_pair's_order": {"agree": 1, "disagree": 0}}, "r²SCAN against r²SCAN+rVV10": {"on_each_member's_sign": {"agree": 2, "disagree": 0}, "on_each_pair's_order": {"agree": 1, "disagree": 0}, "mean_difference": -23.0, "mean_absolute_difference_as_percent_of_the_mean_size": 7.9, "mean_absolute_difference_in_changes_between_members_as_percent_of_their_mean_size": 32.5}, "PBEsol against r²SCAN+rVV10": {"on_each_member's_sign": {"agree": 2, "disagree": 0}, "on_each_pair's_order": {"agree": 1, "disagree": 0}, "mean_difference": -42.8, "mean_absolute_difference_as_percent_of_the_mean_size": 14.8, "mean_absolute_difference_in_changes_between_members_as_percent_of_their_mean_size": 7.0}, "LDA against r²SCAN+rVV10": {"on_each_member's_sign": {"agree": 2, "disagree": 0}, "on_each_pair's_order": {"agree": 1, "disagree": 0}, "mean_difference": -29.8, "mean_absolute_difference_as_percent_of_the_mean_size": 10.3, "mean_absolute_difference_in_changes_between_members_as_percent_of_their_mean_size": 28.2}, "one-shot HSE06 against r²SCAN+rVV10": {"on_each_member's_sign": {"agree": 2, "disagree": 0}, "on_each_pair's_order": {"agree": 1, "disagree": 0}, "mean_difference": -30.8, "mean_absolute_difference_as_percent_of_the_mean_size": 10.7, "mean_absolute_difference_in_changes_between_members_as_percent_of_their_mean_size": 81.6}}}, {"quantity": "the film's gap, in eV", "methods_and_checks": ["Single points, in VASP unless another code is named, on r²SCAN+rVV10 structures that the learned potential PET-MAD searched, at 0 K with static nuclei. One-shot HSE06 is HSE06's energy and levels on r²SCAN+rVV10's orbitals, without self-consistency. The crystals' ionisation energies in HSE06, one-shot or self-consistent, against 9 from photoemission on oxides and GaN: 7% off on average (our mark is 10%), and 3 are too large in size; the changes between them are 71% off (mark 50%), and 24 of 27 go the right way. This missed our marks. A search with twice the effort, from another seed, found a lower form, by over 0.02 J/m², in 0 of 40 bare films that keep their phase. The largest gain was 0.00 J/m², or 0% of their mean surface energy. The records give the forms so found, but a film with no such start may have missed as much. One-shot gaps are wider than self-consistent ones by 10% in TiO2, 32% in CeO2, and within 5% of them in our other compounds that had both."], "members": [{"member": "Al2O3", "r²SCAN+rVV10": 5.42, "one-shot HSE06": 6.3}, {"member": "Ga2O3", "r²SCAN+rVV10": 3.5, "one-shot HSE06": 4.63}], "agreement": {"margin": 0.05, "one-shot HSE06 against r²SCAN+rVV10": {"on_each_member's_sign": {"agree": 2, "disagree": 0}, "on_each_pair's_order": {"agree": 1, "disagree": 0}, "mean_difference": 1.0, "mean_absolute_difference_as_percent_of_the_mean_size": 22.5, "mean_absolute_difference_in_changes_between_members_as_percent_of_their_mean_size": 13.0}}}, {"quantity": "the crystal's ionisation energy through the film's faces, as their mean, in eV", "methods_and_checks": ["Single points, in VASP unless another code is named, on r²SCAN+rVV10 structures that the learned potential PET-MAD searched, at 0 K with static nuclei. One-shot HSE06 is HSE06's energy and levels on r²SCAN+rVV10's orbitals, without self-consistency. The crystals' ionisation energies in HSE06, one-shot or self-consistent, against 9 from photoemission on oxides and GaN: 7% off on average (our mark is 10%), and 3 are too large in size; the changes between them are 71% off (mark 50%), and 24 of 27 go the right way. This missed our marks. A search with twice the effort, from another seed, found a lower form, by over 0.02 J/m², in 0 of 40 bare films that keep their phase. The largest gain was 0.00 J/m², or 0% of their mean surface energy. The records give the forms so found, but a film with no such start may have missed as much. One-shot gaps are wider than self-consistent ones by 10% in TiO2, 32% in CeO2, and within 5% of them in our other compounds that had both."], "members": [{"member": "Al2O3", "r²SCAN+rVV10": 6.77, "one-shot HSE06": 7.58}, {"member": "Ga2O3", "r²SCAN+rVV10": 7.21, "one-shot HSE06": 8.0}], "agreement": {"margin": 0.05, "one-shot HSE06 against r²SCAN+rVV10": {"on_each_member's_sign": {"agree": 2, "disagree": 0}, "on_each_pair's_order": {"agree": 1, "disagree": 0}, "mean_difference": 0.8, "mean_absolute_difference_as_percent_of_the_mean_size": 11.4, "mean_absolute_difference_in_changes_between_members_as_percent_of_their_mean_size": 4.5}}}, {"quantity": "the mean surface stress, in N/m", "methods_and_checks": ["Single points, in VASP unless another code is named, on r²SCAN+rVV10 structures that the learned potential PET-MAD searched, at 0 K with static nuclei. One-shot HSE06 is HSE06's energy and levels on r²SCAN+rVV10's orbitals, without self-consistency. It hasn't been checked against measurements. A search with twice the effort, from another seed, found a lower form, by over 0.02 J/m², in 0 of 40 bare films that keep their phase. The largest gain was 0.00 J/m², or 0% of their mean surface energy. The records give the forms so found, but a film with no such start may have missed as much."], "members": [{"member": "Al2O3", "r²SCAN+rVV10": -4.44}, {"member": "Ga2O3", "r²SCAN+rVV10": -2.98}]}]}